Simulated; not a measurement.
{"formula": "ZrCoSi", "space_group": "Pnma", "property": "pair of antisites", "of": {"defect": "Co and Si on each other's sites", "charge": 0}, "method": {"name": "r²SCAN supercell, relaxed in a fixed cell", "program": "dft", "known_error": "It wasn't checked against measurement; in our tests larger cells changed it by up to 0.52 eV, and may change it by more where the two atoms aren't neighbours or leave their sites."}, "notes": ["Two nearby atoms of unlike elements, from among Co, Si and Zr, were exchanged in a ferromagnetic supercell of 48 atoms that repeats every 9.6 Å, and all atoms were relaxed in the fixed cell.", "The remaining notes are on the crystal's structure and ground state.", "r²SCAN can give a metal moments that are too large, or that the real one lacks, and can choose the wrong order."], "caution": "The crystal's structure or ground state is in some doubt; see the notes after the results.", "values": {"energy_to_exchange_two_nearby_atoms_eV": 2.44}, "structure": {"cell": {"a": 6.448, "b": 3.896, "c": 7.056}, "sites": [["Zr", "4c", 0.0013, 0.25, 0.1955], ["Co", "4c", 0.1495, 0.25, 0.5657], ["Si", "4c", 0.2855, 0.25, 0.8948]], "relaxed_in": "r²SCAN", "starting_structure": "a calculated one from the Materials Project"}, "ground_state": {"method": "r²SCAN", "program": "dft", "energy_above_hull_meV_per_atom": 0, "magnetic_order": "ferromagnetic", "kind_of_order_is_decided_in_this_method": false}, "notes_on_the_results": {"notes": ["The cheapest pair is Co–Si (2.33 Å), whose exchange takes 2.44 eV.", "The mean distance to the atoms that were nearest to each site goes from 2.38 to 2.45 Å with Si on Co's site (3 Si and 1 Co, which end at 2.26 to 2.60 Å) and from 2.38 to 2.44 Å with Co on Si's site (1 Si and 3 Co, which end at 2.26 to 2.60 Å).", "The exchanged atoms' moments: Co +1.2 μB, against +0.8 on its own site. Each is counted in a sphere whose size follows the atom's shortest bond, so part of a change can come from that. It changes the crystal's net moment by −1.49 μB.", "A learned potential (PET-OMat) gave DFT its first guesses, and found no other low minimum by pushing the atoms around this pair, leaving aside any in which it goes back. Also relaxed: Co–Si (2.36 Å), 0.16 eV higher; Co–Si (2.48 Å), 0.21 eV higher; Co–Zr (2.75 Å), 1.26 eV higher. That comparison is only on the relaxation's coarser k-points. Further pairs were relaxed only with that potential, which puts Co–Zr (2.78 Å), Co–Zr (3.12 Å), Co–Zr (2.92 Å) and 2 more higher, though it can misrank them.", "The remaining notes are on the crystal's structure and ground state.", "The magnetic order is undecided, since the lowest states are too close to rank with confidence."]}, "run_times": {"this_property": ["The learned potential PET-OMat, relaxations of a supercell with an antisite pair (48 atoms, 9 defect positions): 33 s on 16 vCPUs (Intel Xeon).", "r²SCAN relaxation in a fixed cell, 5 runs (48 atoms, 3×3×3 k-mesh, spin-polarised): from 1.9 min (6 steps) to 5.3 min (10 steps) on 16 vCPUs (AMD EPYC), summing to 15 min.", "r²SCAN single point, 8 runs (spin-polarised): from 29 s (12 atoms, 864 k-points) to 10 min (48 atoms, 6×6×6 k-mesh) on 16 vCPUs (AMD EPYC), summing to 26 min.", "r²SCAN single point (12 atoms, 108 k-points, spin-polarised): 16 s on 4 vCPUs (AMD EPYC).", "Together these used 11 vCPU-hours.", "Its runs, timed or not, include those on the perfect crystal."]}}